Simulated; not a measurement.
{"formula": "NdCu4Au", "space_group": "F-43m", "property": "electric field gradients and quadrupole couplings", "method": {"name": "r²SCAN", "program": "our DFT code", "known_error": "In our tests on 74 crystals, 83 quadrupole couplings of various elements lay typically 10% from the measured ones, and within 25% four times in five, though small ones can be far off."}, "notes": ["The gradients are for atoms at rest. Vzz is the tensor's principal value of largest size. A coupling is the size of eQVzz/h, for the isotope's tabulated quadrupole moment Q (Stone, IAEA, INDC(NDS)-0833, 2021).", "Spin–orbit coupling is left out, which can move the gradients at and beside Au. In our tests it moved some heavy elements' by next to nothing, and Bi's in Bi₂Se₃ by over half.", "In our tests on five metals of lanthanides with 4f in the core, each relaxed in both codes, our DFT code's and VASP's gradients at atoms other than the lanthanide and Pt differed by up to a quarter, and small ones and their asymmetries by more.", "Any hyperfine field from the 4f moments of Nd is left out.", "The remaining notes are on the crystal's structure and ground state.", "Nd is calculated as trivalent, with its 4f electrons held in the core, so their moment and levels are left out. Its PAW file is pslibrary's, regenerated with an added f projector that was set by agreement with VASP.", "The ground state's values with spin–orbit coupling are our DFT code's without it, plus the changes that VASP finds in r²SCAN, since our DFT code can't add it with our PAW files that hold 4f electrons in the core."], "structure": {"cell": {"a": 7.168}, "sites": [["Nd", "4a", 0, 0, 0], ["Cu", "16e", 0.6234, 0.6234, 0.6234], ["Au", "4c", 0.25, 0.25, 0.25]], "relaxed_in": "r²SCAN", "starting_structure": "a calculated one from the Open Quantum Materials Database"}, "values": {"sites": {"Nd": {"Vzz_1e21_V_per_m2": 0.0}, "Cu": {"Vzz_1e21_V_per_m2": -3.79, "asymmetry": 0.0, "Vzz_axis": "along ⟨111⟩", "isotope": "63Cu", "quadrupole_coupling_size_MHz": 20.2, "highest_NQR_line_MHz": 10.1}, "Au": {"Vzz_1e21_V_per_m2": 0.0}}}, "ground_state": {"method": "r²SCAN", "program": "our DFT code", "energy_above_hull_meV_per_atom": 3, "magnetic_order_without_4f_moments": "none"}, "notes_on_the_results": {"notes": ["Among the atoms of Cu, Vzz lies along 4 different directions.", "By Löwdin's projections, Cu's d orbitals hold 9.76 electrons, and dxy + dx²−y² − (dxz + dyz)/2 − dz² is 0.00, with z along the axis of Vzz. These counts move charge from anions to cations, so they compare only between sites with like neighbours, and to about 0.03 electron. A positive imbalance makes Vzz more positive, but uneven p orbitals, which aren't counted, often outweigh it."]}, "run_times": {"this_property": ["Our DFT code, r²SCAN single point with electric field gradients, 2 runs (6 atoms): 20 s (2,000 k-points) and 35 s (16×16×16 k-mesh) on 4 vCPUs (AMD EPYC).", "Our DFT code, r²SCAN single point (6 atoms, 1,024 k-points): 13 s on 4 vCPUs (AMD EPYC).", "Together these used 4.5 vCPU-minutes."]}}